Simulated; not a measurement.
{"formula": "NaTlHfF6", "space_group": "P-31c", "property": "effective masses", "method": {"name": "r²SCAN without spin–orbit coupling or phonons, as the bare bands' conductivity masses, averaged over each edge's carriers at 300 K", "program": "The DFT code and BoltzTraP2 26.3.1", "known_error": "Without spin–orbit coupling, masses in compounds of Tl, Pb, Bi, Po or At can be far off, and in our tests on two lead chalcogenides were about four times the measured ones or more."}, "notes": ["A carrier's mass is the harmonic mean over directions.", "The distance to the next band is the least at one k-point, among the states within 0.1 eV of the edge.", "Spin–orbit coupling on its heavy atoms can change the masses markedly.", "The remaining notes are on the crystal's structure and ground state.", "The gap of a halide in r²SCAN is typically 25 to 35% too narrow, by our tests.", "With spin–orbit coupling a gap in r²SCAN is usually too narrow, so it needn't be nearer the real one than the gap without."], "structure": {"cell": {"a": 5.847, "c": 11.385}, "sites": [["Na", "2c", "1/3", "2/3", 0.25], ["Tl", "2b", 0, 0, 0], ["Hf", "2d", "2/3", "1/3", 0.25], ["F", "12i", 0.0366, 0.3973, 0.6512]], "relaxed_in": "r²SCAN", "starting_structure": "a calculated one from the Alexandria database"}, "values": {"electron_mass_mₑ": 0.77, "electron_masses_by_direction_mₑ": {"in the ab plane": 0.89, "along c": 0.61}, "electron_density_of_states_mass_mₑ": 0.78, "effective_density_of_conduction_states_at_300_K_per_cm3": 1.7e+19, "conduction_bottom_at": "Γ", "distance_to_the_next_conduction_band_eV": 0.85, "hole_mass_mₑ": 1.7, "hole_masses_by_direction_mₑ": {"in the ab plane": 2.5, "along c": 1.1}, "hole_density_of_states_mass_mₑ": 1.8, "effective_density_of_valence_states_at_300_K_per_cm3": 5.8e+19, "valence_top_at": "Γ", "distance_to_the_next_valence_band_eV": 0.36}, "ground_state": {"method": "r²SCAN", "program": "dft", "energy_above_hull_meV_per_atom": 36, "magnetic_order": "none"}, "run_times": {"this_property": ["r²SCAN single point with band energies, 2 runs (18 atoms, 32 k-points): 25 s (bands at 20 k-points) and 28 s (bands at 28 k-points) on 4 vCPUs (Intel Xeon).", "r²SCAN single point with band energies, 4 runs (18 atoms, 32 k-points): from 14 s (bands at 86 k-points) to 25 s (bands at 320 k-points) on 16 vCPUs (Intel Xeon), summing to 77 s.", "BoltzTraP2, band interpolation and Boltzmann transport (18 atoms, 4 bands, 257 irreducible k-points): 18 s on 4 vCPUs (AMD EPYC).", "Together these used 25 vCPU-minutes."]}}